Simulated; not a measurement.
{"formula": "Li4CuV5O15Cl", "space_group": "P4", "property": "electric field gradients and quadrupole couplings", "method": {"name": "r²SCAN+U (U = 3 eV on Cu and 1 eV on V)", "program": "dft", "known_error": "In our tests on 74 crystals, none a known magnet or with a U, 83 quadrupole couplings lay typically 10% from the measured ones, but small ones can be far off, and in four salts with nearly degenerate d orbitals Fe's Mössbauer splittings were mostly 1.6 to 3 times too large."}, "notes": ["The gradients are for atoms at rest. Vzz is the tensor's principal value of largest size. A coupling is the size of eQVzz/h, for the isotope's tabulated quadrupole moment Q (Stone, IAEA, INDC(NDS)-0833, 2021). A site's number counts its element's sites in the structure's order.", "The gradients are those of the magnetic state, whose order, uneven filling of the orbitals or slight distortion can give a site a gradient or an asymmetry that the structure's symmetry forbids. Where it makes a site's atoms differ, the largest is given. An NQR line leaves out the hyperfine field of that order, which would split it.", "The remaining notes are on the crystal's structure and ground state.", "In our tests on ten oxides and oxychlorides of divalent Cu, the gap in r²SCAN with a U missed measured ones by 0.4 eV on average, and was from 1.0 too narrow to 0.4 too wide.", "r²SCAN+U can choose the wrong magnetic order, or give one to a crystal that really has none."], "caution": "The crystal's structure or ground state is in some doubt; see the notes after the results.", "structure": {"cell": {"a": 8.441, "c": 5.136}, "sites": [["Li", "4d", 0.1426, 0.2218, 0], ["Cu", "1a", 0, 0, 0.6802], ["V", "1b", 0.5, 0.5, 0.6351], ["V", "4d", 0.1433, 0.6363, 0.544], ["O", "1b", 0.5, 0.5, 0.3309], ["O", "2c", 0, 0.5, 0.4215], ["O", "4d", 0.0543, 0.7732, 0.7489], ["O", "4d", 0.2273, 0.7263, 0.3024], ["O", "4d", 0.2858, 0.5366, 0.7238], ["Cl", "1a", 0, 0, 0.2126]], "relaxed_in": "r²SCAN+U (U = 3 eV on Cu and 1 eV on V)", "starting_structure": "a calculated one from the Materials Project"}, "values": {"sites": {"Li": {"Vzz_1e21_V_per_m2": -0.22, "asymmetry": 0.57, "isotope": "7Li", "quadrupole_coupling_size_MHz": 0.212, "highest_NQR_line_MHz": 0.112}, "Cu": {"Vzz_1e21_V_per_m2": -21.6, "asymmetry": 0.0, "Vzz_axis": "along c", "isotope": "63Cu", "quadrupole_coupling_size_MHz": 115, "highest_NQR_line_MHz": 57.5}, "V1": {"Vzz_1e21_V_per_m2": 1.22, "asymmetry": 0.0, "isotope": "51V", "quadrupole_coupling_size_MHz": 1.54, "highest_NQR_line_MHz": 0.33}, "V2": {"Vzz_1e21_V_per_m2": -1.71, "asymmetry": 0.49, "isotope": "51V", "quadrupole_coupling_size_MHz": 2.15, "highest_NQR_line_MHz": 0.449}, "O1": {"Vzz_1e21_V_per_m2": -0.6, "asymmetry": 0.0, "isotope": "17O", "quadrupole_coupling_size_MHz": 0.372, "highest_NQR_line_MHz": 0.112}, "O2": {"Vzz_1e21_V_per_m2": 4.06, "asymmetry": 0.27, "isotope": "17O", "quadrupole_coupling_size_MHz": 2.51, "highest_NQR_line_MHz": 0.743}, "O3": {"Vzz_1e21_V_per_m2": 3.34, "asymmetry": 0.1, "isotope": "17O", "quadrupole_coupling_size_MHz": 2.06, "highest_NQR_line_MHz": 0.618}, "O4": {"Vzz_1e21_V_per_m2": -1.11, "asymmetry": 0.24, "isotope": "17O", "quadrupole_coupling_size_MHz": 0.689, "highest_NQR_line_MHz": 0.204}, "O5": {"Vzz_1e21_V_per_m2": 3.37, "asymmetry": 0.46, "isotope": "17O", "quadrupole_coupling_size_MHz": 2.09, "highest_NQR_line_MHz": 0.602}, "Cl": {"Vzz_1e21_V_per_m2": 6.03, "asymmetry": 0.0, "isotope": "35Cl", "quadrupole_coupling_size_MHz": 11.9, "highest_NQR_line_MHz": 5.96}}}, "ground_state": {"method": "r²SCAN+U", "program": "dft", "energy_above_hull_meV_per_atom": 64, "magnetic_order": "ferromagnetic", "kind_of_order_is_decided_in_this_method": false}, "notes_on_the_results": {"notes": ["By Löwdin's projections, Cu's d orbitals hold 9.25 electrons, and dxy + dx²−y² − (dxz + dyz)/2 − dz² is −0.68, with z along the axis of Vzz. These counts move charge from anions to cations, so they compare only between sites with like neighbours, and to about 0.03 electron. A positive imbalance makes Vzz more positive, but uneven p orbitals, which aren't counted, often outweigh it.", "The remaining notes are on the crystal's structure and ground state.", "The crystal's relaxation moved far from the starting structure.", "The magnetic order is undecided, since the lowest states are too close to rank with confidence.", "The gap depends on the order: in r²SCAN+U and on the same k-points, another state, with opposed spins and no net moment, has a gap that is 0.21 eV wider.", "The electrons with a U may settle in several states, and this is the lowest that a search found in this cell."]}, "run_times": {"this_property": ["r²SCAN+U single point with electric field gradients (26 atoms, 128 k-points, spin-polarised): 41 s on 16 vCPUs (Intel Xeon).", "r²SCAN+U single point (26 atoms, 128 k-points, spin-polarised): 30 s on 16 vCPUs (AMD EPYC).", "Together these used 19 vCPU-minutes."]}}